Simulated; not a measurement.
{"formula": "TaTe2", "space_group": "C2/m", "property": "core-level shift in X-ray photoemission", "of": {"line": "Te 3d", "reference": "NiTe₂, in space group 164"}, "method": {"name": "r²SCAN without spin–orbit coupling, with a core electron lifted to the Fermi level on one atom in a supercell of 45 atoms, and the valence electrons relaxed (ΔSCF). Our own script subtracts the reference crystal's result", "program": "VASP 6.6.1", "known_error": "In our tests on 43 lines of metals it missed the measured shifts by 0.3 eV on average, and Pd's and Pt's in intermetallics were about 0.6 too high."}, "notes": ["The sites of Te are numbered as the structure lists them, and a value without a site is the mean over its atoms.", "A positive shift is a higher binding energy than the reference's. The initial-state part is from the level's depth in the ground state, and the screening part is positive where the hole is screened less well than in the reference. Satellites, vibrations and surfaces are left out.", "The level's depth is from the crystal's own cell, and the screening part from two runs of the supercell with the same settings, with the hole and without. There the hole's atom is a species of its own, and the others may have softer PAW files.", "The reference was calculated at its measured structure."], "structure": {"cell": {"a": 14.864, "b": 3.664, "c": 9.485, "beta": 111.48}, "sites": [["Ta", "2a", 0, 0, 0], ["Ta", "4i", 0.3612, 0, 0.71], ["Te", "4i", 0.0056, 0, 0.3061], ["Te", "4i", 0.2951, 0, 0.3807], ["Te", "4i", 0.3523, 0, 0.9854]], "relaxed_in": "r²SCAN+rVV10", "starting_structure": "a measured one from the Crystallography Open Database"}, "values": {"binding_energy_from_the_fermi_level_eV": 572.37, "binding_energy_shift_eV": -0.25, "initial_state_part_eV": -0.71, "screening_part_eV": 0.46, "binding_energy_from_the_fermi_level_by_site_eV": {"Te1": 572.45, "Te2": 572.21, "Te3": 572.45}, "binding_energy_shift_by_site_eV": {"Te1": -0.17, "Te2": -0.41, "Te3": -0.17}, "initial_state_part_by_site_eV": {"Te1": -0.68, "Te2": -0.76, "Te3": -0.67}, "screening_part_by_site_eV": {"Te1": 0.51, "Te2": 0.35, "Te3": 0.51}, "counted_from": "the Fermi level", "reference_counted_from": "the Fermi level"}, "ground_state": {"method": "r²SCAN+rVV10", "program": "our DFT code", "energy_above_hull_meV_per_atom": 0, "magnetic_order": "none"}, "run_times": {"this_property": ["VASP, r²SCAN ground state with its core levels, 2 runs: 87 s (3 atoms, 3,757 k-points) and 1.9 min (9 atoms, 441 k-points) on 16 vCPUs.", "VASP, r²SCAN ΔSCF core-level binding energy from a ground state and a core-hole run, 4 runs: from 9.7 min to 14 min (both of those: 45 atoms, 24 k-points) on 16 vCPUs, summing to 44 min.", "Together these used 13 vCPU-hours.", "Its runs, timed or not, include those on its reference."]}}